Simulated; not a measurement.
{"formula": "MgFeGa4O8", "space_group": "Cm", "property": "dielectric response", "method": {"name": "r²SCAN+U (U = 2.5 eV on Fe) finite displacements for the vibrations and the Born charges, by forces and Berry phases, and HSE06 perturbation theory for the electronic permittivity, at 0 K, in its magnetic order", "program": "dft", "known_error": "In our tests of this method on magnetic insulators in which HSE06 gave a value, most of them with a U, the electronic permittivity was typically 5% from the measured one (12 crystals, whose mean errors reached 10%), and the static one typically 7% (15, many measured at room temperature, whose mean errors reached 21%)."}, "notes": ["Perturbation theory here doesn't take r²SCAN with spin, so the electronic permittivity is HSE06's, on the same structure.", "The indices and the reflectance, at normal incidence, hold well below the gap and above the vibrations, and the polarisability is by Clausius and Mossotti's relation. A single permittivity is a mean over directions, and the single index and the reflectance follow from the mean electronic permittivity. The principal indices are listed lowest first, and the birefringence is their spread.", "Tensors have x along a and y in the plane of a and b, and a Born tensor is that of the atom at its site's listed position, with a row for each direction of the field. An element's sites are numbered in the structure's order.", "The listed frequencies are harmonic, at Γ and transverse, with each degenerate set given once. Stability away from Γ wasn't calculated.", "The static permittivity is for a cell that keeps its shape, so it leaves out any part from a piezoelectric strain.", "The remaining notes are on the crystal's structure and ground state.", "In our tests on oxides, the gap in r²SCAN with a U missed measured ones by 0.5 eV on average, and was about as often too wide as too narrow.", "r²SCAN+U can choose the wrong magnetic order, or give one to a crystal that really has none.", "With a U, an order of the d orbitals can distort a crystal far more than it really does."], "caution": "Some of these results are doubtful; see the notes after them.", "values": {"static_permittivity": 10.6, "electronic_permittivity": 3.64, "ionic_permittivity": 6.98, "refractive_index": 1.91, "principal_refractive_indices": [1.908, 1.909, 1.91], "birefringence": 0.003, "reflectance_below_the_gap": 0.098, "electronic_polarisability_Å3_per_formula_unit": 16.3, "static_permittivity_tensor": [[10.5, 0, -0.1], [0, 10.8, 0], [-0.1, 0, 10.6]], "electronic_permittivity_tensor": [[3.65, 0, 0], [0, 3.64, 0], [0, 0, 3.65]], "born_charges_e": [{"site": "Mg", "mean": 2.09, "tensor": [[2.08, 0, 0.01], [0, 2.05, 0], [0, 0, 2.15]]}, {"site": "Fe", "mean": 2.04, "tensor": [[1.76, 0, -0.1], [0, 1.88, 0], [-0.08, 0, 2.48]]}, {"site": "Ga1", "mean": 3.13, "tensor": [[3.52, 0, -0.23], [0, 3.01, 0], [-0.21, 0, 2.86]]}, {"site": "Ga2", "mean": 3.09, "tensor": [[3.02, 0, 0.01], [0, 3.05, 0], [-0.01, 0, 3.21]]}, {"site": "Ga3", "mean": 3.11, "tensor": [[3.13, -0.22, 0.11], [-0.21, 3.39, -0.18], [0.12, -0.16, 2.82]]}, {"site": "O1", "mean": -1.93, "tensor": [[-1.93, 0, 0], [0, -2.03, 0], [0.03, 0, -1.84]]}, {"site": "O2", "mean": -2.02, "tensor": [[-2.01, 0, 0], [0, -2.01, 0], [0, 0, -2.04]]}, {"site": "O3", "mean": -2.26, "tensor": [[-2.02, 0, -0.01], [0, -2.01, 0], [-0.02, 0, -2.74]]}, {"site": "O4", "mean": -2.13, "tensor": [[-2.4, 0, 0.32], [0, -2.09, 0], [0.31, 0, -1.91]]}, {"site": "O5", "mean": -1.95, "tensor": [[-1.99, 0.02, 0.03], [0.03, -1.94, -0.06], [0, -0.04, -1.92]]}, {"site": "O6", "mean": -2.17, "tensor": [[-2.15, 0.19, -0.13], [0.19, -2.38, 0.24], [-0.13, 0.27, -1.99]]}], "infrared_active_frequencies_cm-1": [78, 130, 133, 143, 188, 191, 191, 212, 213, 250, 250, 251, 323, 324, 331, 340, 356, 358, 368, 381, 385, 388, 392, 407, 418, 445, 446, 478, 502, 535, 539, 542, 573, 579, 592, 630, 639, 669, 704], "permittivity_that_each_adds": [0.11, 0.11, 0.0, 0.07, 0.11, 0.01, 0.04, 0.0, 0.01, 0.02, 0.1, 0.06, 0.02, 0.01, 0.05, 0.59, 1.57, 1.33, 1.21, 0.1, 0.21, 0.07, 0.11, 0.1, 0.2, 0.0, 0.01, 0.0, 0.0, 0.03, 0.01, 0.16, 0.21, 0.2, 0.05, 0.04, 0.05, 0.01, 0.0], "other_optical_frequencies_cm-1": [], "highest_polar_longitudinal_frequency_cm-1": 720}, "structure": {"cell": {"a": 10.239, "b": 5.908, "c": 5.887, "beta": 124.94}, "sites": [["Mg", "2a", 0, 0, 0], ["Fe", "2a", 0.377, 0, 0.1314], ["Ga", "2a", 0.3757, 0, 0.6394], ["Ga", "2a", 0.7585, 0, 0.2763], ["Ga", "4b", 0.1313, 0.2439, 0.6383], ["O", "2a", 0.1277, 0, 0.8536], ["O", "2a", 0.1382, 0, 0.4096], ["O", "2a", 0.6228, 0, 0.8728], ["O", "2a", 0.6301, 0, 0.4102], ["O", "4b", 0.3627, 0.2349, 0.8576], ["O", "4b", 0.3898, 0.2407, 0.407]], "relaxed_in": "r²SCAN+U (U = 2.5 eV on Fe)", "starting_structure": "a calculated one from the Alexandria database"}, "ground_state": {"method": "r²SCAN+U", "program": "dft", "energy_above_hull_meV_per_atom": 46, "magnetic_order": "antiferromagnetic"}, "notes_on_the_results": {"notes": ["Of the 6.98 that the ions add to the mean permittivity, 1.57 comes from the vibration at 356 cm⁻¹ (kinetic energy 78% O and 21% Ga), 1.33 from that at 358 cm⁻¹ (62% O, 22% Fe and 12% Ga) and 1.21 from that at 368 cm⁻¹ (73% O and 18% Ga). The lowest vibration that adds 0.1 or more is at 78 cm⁻¹ (76% O and 20% Ga), and adds 0.11. The polar vibrations' mean frequency, weighted by what each adds and taken over inverse squares, is 296 cm⁻¹.", "The lowest optical vibration's kinetic energy is 76% O and 20% Ga, and the highest one's 99% O.", "Where the gap without exact exchange is narrow or closed, as it is here, HSE06's electronic permittivity can be far off.", "For comparison, the crystal was relaxed again and calculated wholly in PBEsol, with a U of 3.5 eV on Fe. Its volume there is 0.5% larger. Its gap on the k-mesh is then 0.28 eV. That gives a mean electronic permittivity of 4.28 and a static one of 11.6, with the lowest vibration at 118 cm⁻¹. That relaxation, and any run in PBEsol with phonons or Berry phases, count in this record's times, but not in its values.", "The remaining notes are on the crystal's structure and ground state.", "The crystal's structure is within 0.1 Å of space group R3m.", "The crystal's relaxation began in space group R3m with 14 atoms in the primitive cell, and didn't keep that symmetry."]}, "run_times": {"this_property": ["r²SCAN+U finite-difference Γ-point phonons with their ground state (28 atoms, 160 k-points, spin-polarised): 39 min on 16 vCPUs (AMD EPYC).", "r²SCAN+U single point with Berry-phase polarisation, 51 runs (28 atoms, 7×7×7 k-mesh, spin-polarised): 36 s to 10 min each on 16 vCPUs, summing to 3.3 h.", "HSE06 single point (28 atoms, 30 k-points, spin-polarised): 8.7 min on 16 vCPUs (AMD EPYC).", "HSE06 DFPT permittivity and Born charges with their ground state (28 atoms, 30 k-points, spin-polarised): 57 min on 32 vCPUs (Intel Xeon).", "PBEsol+U single point, 2 runs (28 atoms, 32 k-points, spin-polarised): 41 to 51 s each on 4 vCPUs (Intel Xeon).", "PBEsol+U single point (28 atoms, 192 k-points, spin-polarised): 32 s on 16 vCPUs (AMD EPYC).", "PBEsol+U search for the lowest filling of the orbitals (28 atoms, 15 k-points, spin-polarised, light settings): 2.8 min on 4 vCPUs (Intel Xeon).", "PBEsol+U relaxation, 2 runs (28 atoms, spin-polarised): 38 s (160 k-points, 2 steps) and 53 s (64 k-points, 6 steps) on 16 vCPUs.", "PBEsol+U single point with band energies, 2 runs (28 atoms, 160 k-points, spin-polarised): 54 s (bands at 26 k-points) and 81 s (bands at 150 k-points) on 16 vCPUs (AMD EPYC).", "PBEsol+U DFPT Γ-point phonons, permittivity and Born charges with their ground state (28 atoms, 160 k-points, 640-point k-mesh for the field's response in a reduced basis, spin-polarised): 4.9 h on 32 vCPUs (Intel Xeon).", "Together these used 254 vCPU-hours."]}}